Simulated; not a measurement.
{"formula": "C10H10N4O", "space_group": "P-1", "property": "spin–orbit splittings at the band edges", "method": {"name": "r²SCAN with spin–orbit coupling", "program": "dft", "known_error": "In our tests on 11 semiconductors with no atom heavier than tellurium, r²SCAN's split-off energies were typically 5% under the measured ones (in Carrier and Wei, arXiv:cond-mat/0403409), while its gaps are usually too narrow, and its spin splittings have had only one test against measurement (Sakano et al., arXiv:1205.3005)."}, "notes": ["The bands, and so the gap, were made self-consistent with spin–orbit coupling, with no atom moved.", "The crystal has an inversion, which with time reversal keeps every level twofold, so no band's spins are split.", "Coordinates of k are in the reciprocal axes of the conventional cell.", "The remaining notes are on the crystal's structure and ground state.", "In a crystal of molecules, the gap in r²SCAN+rVV10 was typically 35 to 45% narrower than by G₀W₀ in our tests."], "values": {"r²SCAN_gap_without_the_coupling_eV": 3.07, "r²SCAN_gap_with_the_coupling_eV": 3.07, "valence_top_at": "zone-boundary point k = (0.5, 0, −0.5)", "conduction_bottom_at": "zone-boundary point k = (0.5, 0, 0)", "valence_spin_splitting_meV": 0, "valence_spin_splitting_coefficient_α_eV_Å": 0, "conduction_spin_splitting_meV": 0, "conduction_spin_splitting_coefficient_α_eV_Å": 0}, "structure": {"cell": {"a": 6.979, "b": 7.68, "c": 9.109, "alpha": 109.13, "beta": 104.21, "gamma": 94.38}, "sites": [["C", "2i", 0.004, 0.2915, 0.1808], ["C", "2i", 0.0356, 0.0702, 0.3188], ["C", "2i", 0.0439, 0.8865, 0.8193], ["C", "2i", 0.1294, 0.4307, 0.3221], ["C", "2i", 0.1602, 0.2049, 0.4591], ["C", "2i", 0.182, 0.6176, 0.3279], ["C", "2i", 0.2053, 0.3866, 0.4621], ["C", "2i", 0.3258, 0.5385, 0.6013], ["C", "2i", 0.469, 0.9675, 0.2227], ["C", "2i", 0.4714, 0.8307, 0.7383], ["H", "2i", 0.0023, 0.0716, 0.6865], ["H", "2i", 0.0531, 0.6724, 0.9254], ["H", "2i", 0.1257, 0.6495, 0.2192], ["H", "2i", 0.1424, 0.9957, 0.9265], ["H", "2i", 0.2232, 0.1718, 0.5659], ["H", "2i", 0.3071, 0.4197, 0.8672], ["H", "2i", 0.3125, 0.3187, 0.9905], ["H", "2i", 0.3532, 0.9078, 0.107], ["H", "2i", 0.416, 0.9424, 0.3183], ["H", "2i", 0.403, 0.1044, 0.7888], ["O", "2i", 0.2216, 0.3543, 0.9097], ["N", "2i", 0.2898, 0.7568, 0.455], ["N", "2i", 0.3562, 0.7116, 0.5889], ["N", "2i", 0.4176, 0.5509, 0.7501], ["N", "2i", 0.4911, 0.2657, 0.1651]], "relaxed_in": "r²SCAN+rVV10", "starting_structure": "a measured one from the Crystallography Open Database"}, "ground_state": {"method": "r²SCAN+rVV10", "program": "dft", "energy_above_hull_meV_per_atom": 221, "magnetic_order": "none"}, "notes_on_the_results": {"notes": ["Without the coupling, neither edge is a threefold level that lies clear of the other bands, so no split-off energy is given.", "The remaining notes are on the crystal's structure and ground state.", "Its volume ends 8% smaller than in the measured structure from which it began. The calculation leaves out thermal and zero-point expansion."]}, "run_times": {"this_property": ["r²SCAN single point, 2 runs (50 atoms): 11 s (36 k-points) and 25 s (112 k-points) on 16 vCPUs (Intel Xeon).", "r²SCAN single point with band energies, 3 runs (50 atoms, 36 k-points): from 13 s (bands at 15 k-points) to 22 s (bands at 46 k-points) on 16 vCPUs (Intel Xeon), summing to 57 s.", "r²SCAN+SOC single point with band energies (50 atoms, 36 k-points, with a search for the band edges over many further k-points): 19 s on 16 vCPUs (Intel Xeon).", "Together these used 30 vCPU-minutes."]}}